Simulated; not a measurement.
{"series": "Loss of cod from M(MeCp)(cod) as a neutral molecule, in the gas", "what_changes": "the central atom, M", "about": "These values are gathered from the members' own records, and the series may have further members that aren't given here. A pair of members is compared in the methods that have both. The methods disagree on it if two put it in opposite orders, each by more than any stated margin, and it's otherwise too close to tell if one is within that margin. Signs are counted likewise. A percentage is null where the mean size is within the margin. Agreement between methods doesn't show that they're right.", "quantities": [{"quantity": "the reaction's enthalpy at 298 K, in kJ/mol", "methods_and_checks": ["Single points, in Gaussian bases, on PBE0-D3(BJ) structures, with shared vibrational and spin–orbit terms. CCSD(T) is in a triple-zeta basis, with MP2's correction to quadruple zeta. A member may never have been made. The check that follows covers only the members that are marked as within it. On 25 measured binding enthalpies of neutral ligands (mostly CO on transition metals, and amines and ethers on group 13), ωB97M-V is off by a mean of 13 kJ/mol (12%), and misses the marks that were set beforehand."], "members": [{"member": "Co(MeCp)(cod)", "note": "ωB97M-V's reaction energy is 98 kJ/mol below CCSD(T)'s 347 (both electronic), so the main value is unsure. The DFT code warned of Co(MeCp) in CCSD(T) (reference not lowest), so that method's value is less sure. Its own record has more doubts.", "ωB97M-V": 239.8, "PBE0-D3(BJ)": 252.0, "r²SCAN-D4": 336.2, "ωB97M(2)": 454.2, "CCSD(T)": 337.4}, {"member": "Rh(MeCp)(cod)", "note": "ωB97M-V's reaction energy is 55 kJ/mol below CCSD(T)'s 402 (both electronic), so the main value is unsure.", "ωB97M-V": 338.6, "PBE0-D3(BJ)": 358.8, "r²SCAN-D4": 385.8, "ωB97M(2)": 404.7, "CCSD(T)": 393.5}, {"member": "Ir(MeCp)(cod)", "ωB97M-V": 490.4, "PBE0-D3(BJ)": 502.6, "r²SCAN-D4": 493.4, "ωB97M(2)": 536.9, "CCSD(T)": 509.3}], "agreement": {"margin": 4.0, "all methods": {"on_each_member's_sign": {"agree": 3, "disagree": 0}, "on_each_pair's_order": {"agree": 2, "disagree": 1}}, "PBE0-D3(BJ) against ωB97M-V": {"on_each_member's_sign": {"agree": 3, "disagree": 0}, "on_each_pair's_order": {"agree": 3, "disagree": 0}, "mean_difference": 14.9, "mean_absolute_difference_as_percent_of_the_mean_size": 4.2, "mean_absolute_difference_in_changes_between_members_as_percent_of_their_mean_size": 3.2}, "r²SCAN-D4 against ωB97M-V": {"on_each_member's_sign": {"agree": 3, "disagree": 0}, "on_each_pair's_order": {"agree": 3, "disagree": 0}, "mean_difference": 48.9, "mean_absolute_difference_as_percent_of_the_mean_size": 13.7, "mean_absolute_difference_in_changes_between_members_as_percent_of_their_mean_size": 37.3}, "ωB97M(2) against ωB97M-V": {"on_each_member's_sign": {"agree": 3, "disagree": 0}, "on_each_pair's_order": {"agree": 2, "disagree": 1}, "mean_difference": 109.0, "mean_absolute_difference_as_percent_of_the_mean_size": 30.6, "mean_absolute_difference_in_changes_between_members_as_percent_of_their_mean_size": 67.0}, "CCSD(T) against ωB97M-V": {"on_each_member's_sign": {"agree": 3, "disagree": 0}, "on_each_pair's_order": {"agree": 3, "disagree": 0}, "mean_difference": 57.1, "mean_absolute_difference_as_percent_of_the_mean_size": 16.0, "mean_absolute_difference_in_changes_between_members_as_percent_of_their_mean_size": 31.4}}}]}